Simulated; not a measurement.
{"formula": "CaPd4Ag2", "space_group": "I4/mmm", "property": "orbital make-up of the electronic states", "method": {"name": "r²SCAN, with Löwdin's projections of the states", "program": "our DFT code", "known_error": "In our tests on 61 crystals, our DFT code and VASP agreed within 0.05 eV on a centre and 1 point on a share nine times in ten, but another choice of orbitals often changes a share by 10 to 60% of itself, and typically moves a centre by 0.1 eV, or by 0.3 for an early metal's d and 0.7 for a metal's p."}, "notes": ["Our DFT code projects the states on free atoms' orbitals, made orthogonal by Löwdin's method, and our own script averages over energy, so counts and shares are approximate.", "A shell's centre is the mean energy of the middle 80% of its filled states, over all its element's atoms, and its marks are the means around their 10% and 90% points. Its count includes its share of the bonds, so a formally empty shell has one too.", "Energies are from the Fermi level, and states are counted down to −12 eV. A shell may have gaps between its marks, so its centre is a mean and needn't be a level. Weight in a distant band can pull a mark far out, and the centre too.", "Densities of states are of both spins, and are converged to about 5%, except beside narrow peaks and in dips. Those at the Fermi level are averaged over about 0.1 eV, so beside a steep edge they take in its tail.", "The empty d shell of Ca is projected on for the shares, and not for the counts.", "The d shell of Ca is wide enough to take in part of the neighbours' states, so its weight at the Fermi level can be too high."], "caution": "Some of these results are doubtful; see the notes after them.", "values": {"filled_shells": {"Pd 4d": {"electrons_per_atom": 9.6, "centre_eV": -2.09, "lower_mark_eV": -3.9, "upper_mark_eV": -0.6}, "Ag 4d": {"electrons_per_atom": 9.8, "centre_eV": -4.45, "lower_mark_eV": -5.6, "upper_mark_eV": -2.2}}, "states_at_the_fermi_level_per_eV_per_atom": 0.3, "mean_states_per_eV_per_atom_in_ranges_from_the_fermi_level": {"−1.5 to 0 eV": 1.37, "−0.3 to 0 eV": 0.33, "0 to 0.3 eV": 0.28, "0 to 1.5 eV": 0.29}, "shares_at_the_fermi_level_percent": {"Pd 4d": 48, "Ca 3d": 6, "Ag 4d": 5, "the rest": 41}, "states_at_the_fermi_level_per_eV_per_atom_of_its_element": {"Ca 3d": 0.13, "Pd 4d": 0.25, "Ag 4d": 0.05}}, "structure": {"cell": {"a": 6.815, "c": 5.336}, "sites": [["Ca", "2a", 0, 0, 0], ["Pd", "8h", 0.3008, 0.3008, 0], ["Ag", "4d", 0, 0.5, 0.25]], "relaxed_in": "r²SCAN", "starting_structure": "a calculated one from the Alexandria database"}, "ground_state": {"method": "r²SCAN", "program": "our DFT code", "energy_above_hull_meV_per_atom": 70, "magnetic_order": "none"}, "notes_on_the_results": {"notes": ["Within 1.5 eV of the Fermi level the density of states, per eV and atom and averaged over about 0.1 eV, is highest (2.34) at −1.25 eV. Within 1.5 eV of the Fermi level it is lowest (0.27) at +1.20 eV.", "The rest of the states lies in shells that aren't named, such as most elements' outer s, or in no orbital, as between the atoms. At the Fermi level it is so large that the named shells are a poor description. Most metals' empty p shells aren't projected on, so their neighbours' counts and shares take in part of that weight."]}, "run_times": {"this_property": ["Our DFT code, r²SCAN single point with density of states, 2 runs (7 atoms, 9×9×9 k-mesh, 16×16×16 k-mesh for the density of states): 12 to 32 s each on 16 vCPUs.", "Of these, the runs added for the analysis of the shells (methods run: r²SCAN) used 3.2 vCPU-minutes.", "Of these, the runs added for the analysis of the Fermi level (methods run: r²SCAN) used 8.5 vCPU-minutes.", "A calculation may also rest on runs that weren't added for it."]}}